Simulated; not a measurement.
{"formula": "C17H15ClO", "space_group": "P-1", "property": "effective masses", "method": {"name": "r²SCAN+rVV10 without spin–orbit coupling or phonons, as the bare bands' conductivity masses, averaged over each edge's carriers at 300 K", "program": "The DFT code and BoltzTraP2 26.3.1"}, "notes": ["A carrier's mass is the harmonic mean over directions.", "The distance to the next band is the least at one k-point, among the states within 0.1 eV of the edge.", "Values are capped at 50 mₑ. A heavier mass is only rough, and the interpolation's noise can make it far too light.", "Coordinates of k are in the reciprocal axes of the conventional cell.", "The remaining notes are on the crystal's structure and ground state.", "In a crystal of molecules, the gap in r²SCAN+rVV10 was typically 35 to 45% narrower than by G₀W₀ in our tests."], "structure": {"cell": {"a": 5.825, "b": 7.41, "c": 15.331, "alpha": 99.82, "beta": 99.15, "gamma": 96.08}, "sites": [["C", "2i", 0.0007, 0.1815, 0.1292], ["C", "2i", 0.0348, 0.2194, 0.0395], ["C", "2i", 0.0391, 0.8931, 0.7028], ["C", "2i", 0.1536, 0.7332, 0.1069], ["C", "2i", 0.1682, 0.7423, 0.0208], ["C", "2i", 0.1792, 0.1782, 0.2827], ["C", "2i", 0.1722, 0.4619, 0.6196], ["C", "2i", 0.1974, 0.2133, 0.198], ["C", "2i", 0.2168, 0.8888, 0.854], ["C", "2i", 0.2369, 0.9283, 0.77], ["C", "2i", 0.3012, 0.7176, 0.264], ["C", "2i", 0.3101, 0.4328, 0.7798], ["C", "2i", 0.3307, 0.6871, 0.1738], ["C", "2i", 0.3416, 0.4043, 0.6902], ["C", "2i", 0.4278, 0.7156, 0.4281], ["C", "2i", 0.4625, 0.6763, 0.3323], ["C", "2i", 0.4687, 0.3872, 0.8471], ["H", "2i", -0.0091, 0.7646, 0.1287], ["H", "2i", 0.0209, 0.5071, 0.6463], ["H", "2i", 0.1105, 0.3501, 0.5613], ["H", "2i", 0.1474, 0.7767, 0.2808], ["H", "2i", 0.1579, 0.4941, 0.7966], ["H", "2i", 0.2552, 0.5771, 0.5941], ["H", "2i", 0.3306, 0.2048, 0.3366], ["H", "2i", 0.3944, 0.5876, 0.4535], ["H", "2i", 0.3281, 0.7218, -0.0052], ["H", "2i", 0.3646, 0.2684, 0.1841], ["H", "2i", 0.3715, 0.9168, 0.9066], ["H", "2i", 0.4031, 0.987, 0.7568], ["H", "2i", 0.416, 0.203, 0.5278], ["H", "2i", 0.2796, 0.7918, 0.4348], ["H", "2i", 0.4378, 0.4098, 0.9158], ["O", "2i", 0.2312, 0.2199, 0.019], ["Cl", "2i", 0.0661, 0.939, 0.5971]], "relaxed_in": "r²SCAN+rVV10", "starting_structure": "a measured one from the Crystallography Open Database"}, "values": {"electron_mass_mₑ": 5.9, "electron_masses_by_direction_mₑ": {"at 8° from b": 2.8, "at 20° from the normal to the ab plane": 9.8, "at 19° from a": 25}, "electron_density_of_states_mass_mₑ": 5.9, "effective_density_of_conduction_states_at_300_K_per_cm3": 3.6e+20, "conduction_bottom_at": "zone-boundary point k = (−0.5, 0.5, 0.5)", "distance_to_the_next_conduction_band_eV": 0.38, "hole_mass_mₑ": 4.7, "hole_masses_by_direction_mₑ": {"at 26° from b": 2.5, "at 13° from [111]": 4.4, "at 19° from a": "over 50"}, "hole_density_of_states_mass_mₑ": 5.8, "effective_density_of_valence_states_at_300_K_per_cm3": 3.5e+20, "valence_top_at": "zone-boundary point k = (0, 0.5, 0)", "distance_to_the_next_valence_band_eV": 0.19}, "ground_state": {"method": "r²SCAN+rVV10", "program": "dft", "energy_above_hull_meV_per_atom": 170, "magnetic_order": "none"}, "notes_on_the_results": {"notes": ["Holes, whose edge lies at the zone-boundary point k = (0, 0.5, 0): 2.53 mₑ at 26° from b, 4.43 at 13° from [111] and 60 at 19° from a, with a harmonic mean of 4.71. Their density-of-states mass, with all bands and valleys, is 5.81 mₑ. At the edge's own wavevector, the next band lies 0.35 eV lower. Among the states within 0.1 eV of the edge, that vertical distance falls to about 0.19 eV.", "The remaining notes are on the crystal's structure and ground state.", "Its volume ends 8% smaller than in the measured structure from which it began. The calculation leaves out thermal and zero-point expansion."], "on_the_method": {"known_error": "We have no test on crystals of molecules or on bands as narrow as its electrons' and holes', whose masses depend strongly on the functional, and whose real carriers often hop as small polarons."}}, "run_times": {"this_property": ["r²SCAN+rVV10 single point with band energies, 5 runs (68 atoms, 18 k-points): from 10 s (bands at 2 k-points) to 84 s (bands at 320 k-points) on 16 vCPUs, summing to 4.1 min.", "BoltzTraP2, band interpolation and Boltzmann transport (68 atoms, 6 bands, 313 irreducible k-points): 2 s on 4 vCPUs (AMD EPYC).", "Together these used 66 vCPU-minutes."]}}